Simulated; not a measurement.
{"formula": "Sc5HfZn4", "space_group": "P4/mmm", "property": "orbital make-up of the electronic states", "method": {"name": "r²SCAN, with Löwdin's projections of the states", "program": "our DFT code", "known_error": "In our tests on 61 crystals, our DFT code and VASP agreed within 0.05 eV on a centre and 1 point on a share nine times in ten, but another choice of orbitals often changes a share by 10 to 60% of itself, and typically moves a centre by 0.1 eV, or by 0.3 for an early metal's d and 0.7 for a metal's p."}, "notes": ["Our DFT code projects the states on free atoms' orbitals, made orthogonal by Löwdin's method, and our own script averages over energy, so counts and shares are approximate.", "A shell's centre is the mean energy of the middle 80% of its filled states, over all its element's atoms, and its marks are the means around their 10% and 90% points. Its count includes its share of the bonds, so a formally empty shell has one too.", "In our tests against measurement (in arXiv:1505.05245 and arXiv:2007.11150), r²SCAN put the d states of Zn and Cd 1.6 to 3.2 eV too high.", "Energies are from the Fermi level, and states are counted down to −17 eV. A shell may have gaps between its marks, so its centre is a mean and needn't be a level. Weight in a distant band can pull a mark far out, and the centre too.", "Densities of states are of both spins, and are converged to about 5%, except beside narrow peaks and in dips. Those at the Fermi level are averaged over about 0.1 eV, so beside a steep edge they take in its tail.", "The rest of the states lies in shells that aren't named, such as most elements' outer s, or in no orbital, as between the atoms. Most metals' empty p shells aren't projected on, so their neighbours' counts and shares take in part of that weight.", "The d shell of Sc is wide enough to take in part of the neighbours' states, so its weight in the filled states and at the Fermi level can be too high.", "These states are calculated without spin–orbit coupling, which would split Hf 5d."], "structure": {"cell": {"a": 3.283, "c": 18.052}, "sites": [["Sc", "1a", 0, 0, 0], ["Sc", "2g", 0, 0, 0.1875], ["Sc", "2g", 0, 0, 0.3788], ["Hf", "1d", 0.5, 0.5, 0.5], ["Zn", "2h", 0.5, 0.5, 0.0943], ["Zn", "2h", 0.5, 0.5, 0.282]], "relaxed_in": "r²SCAN", "starting_structure": "a calculated one from the Alexandria database"}, "values": {"filled_shells": {"Sc 3d": {"electrons_per_atom": 2.1, "centre_eV": -1.45, "lower_mark_eV": -4.4, "upper_mark_eV": -0.2}, "Hf 5d": {"electrons_per_atom": 3.2, "centre_eV": -1.04, "lower_mark_eV": -2.5, "upper_mark_eV": -0.2}, "Zn 3d": {"electrons_per_atom": 9.9, "centre_eV": -7.24, "lower_mark_eV": -7.4, "upper_mark_eV": -7.1}}, "states_at_the_fermi_level_per_eV_per_atom": 0.82, "mean_states_per_eV_per_atom_in_ranges_from_the_fermi_level": {"−1.5 to 0 eV": 0.81, "−0.3 to 0 eV": 0.78, "0 to 0.3 eV": 0.91, "0 to 1.5 eV": 0.8}, "shares_at_the_fermi_level_percent": {"Sc 3d": 67, "Hf 5d": 14, "Zn 3d": 1, "the rest": 19}, "states_at_the_fermi_level_per_eV_per_atom_of_its_element": {"Sc 3d": 1.09, "Hf 5d": 1.12, "Zn 3d": 0.019}}, "ground_state": {"method": "r²SCAN", "program": "our DFT code", "energy_above_hull_meV_per_atom": 27, "magnetic_order": "none"}, "notes_on_the_results": {"notes": ["Within 1.5 eV of the Fermi level the density of states, per eV and atom and averaged over about 0.1 eV, is highest (1.06) at the upper end of that range. Within 1.5 eV of the Fermi level it is lowest (0.59) at +0.65 eV."]}, "run_times": {"this_property": ["Our DFT code, r²SCAN single point with density of states (10 atoms, 363 k-points, 1,600-point k-mesh for the density of states): 19 s on 16 vCPUs (AMD EPYC)."]}}